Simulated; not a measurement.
{"material": "amorphous Ge₃₄Sb₃₄Se₃₂", "family": "selector and phase-change alloys", "design": {"base": "Se", "second": "Ge", "second_percent": 34, "third": "Sb", "third_percent": 34, "fourth": null, "fourth_percent": 0}, "nominal_atomic_percent": {"Ge": 34.0, "Sb": 34.0, "Se": 32.0}, "method": "One cell of this glass, which learned potentials quenched from the melt and DFT then relaxed. One cell's values scatter about the glass's. The melts were cooled under a load, which was chosen to bring six trial glasses near their measured densities. So fast a quench leaves more disorder than a real glass has, and the composition may really crystallise or unmix. VASP then calculated the cells in r²SCAN+rVV10 at one k-point, without spin. A cell counts as relaxed if no force is over 0.15 eV/Å. A learned potential proposes how the ions follow a strain or a field, and directions in which it slides are pinned. That can leave one cell's modulus a fifth too high. The moduli are Voigt's averages, an upper bound. Neighbours are counted within 0.4 Å of the sum of their covalent radii but not across four-membered rings, and their means are over the atoms. The mean bond length averages each kind of bond's median. The formation energy is from the elements' crystals and molecules, whose runs had their own cutoff and k-meshes, with no correction. The electrons' responses are plain r²SCAN's. The spectrum is of independent electrons on a finer mesh, with the empty bands raised by HSE06's shift. Tauc's line is fitted where α is 100,000 to 400,000 per cm. The index is at 1550 nm, from that spectrum alone. The index leaves out the defects' absorption, below the Tauc gap or under 0.25 eV in r²SCAN. A nearly gapless cell's index can be a fifth from the others'.", "check_against_measurements": {"summary": "Against measurements on chalcogenide films and glasses, this method's mean error, and its root-mean-square error in a change, were: density 3% low and 4% (32 cases, and 1 with no value); Young's modulus 14% low and 20% (32 cases); index 7% high and 11% (18 cases); dielectric constant κ 4% high and 24% (8 cases, and 2 with no value); Tauc gap 22% low and 29% (27 cases). Over amorphous materials of all sorts, they were 1% high and 2% for 50 bond lengths, and 1% high and 13% for 53 coordination numbers. Between like materials the Tauc gap did no better than predicting no change. There were too few cases to judge dielectric constant κ. No formation energy or thermal conductivity was compared.", "properties": {"density": {"bar": "met", "least_change_taken_as_resolved": "10%"}, "Young's modulus": {"bar": "missed, with an error in a change of 20%, against a bar of 13% and 44% for predicting no change", "least_change_taken_as_resolved": "22%"}, "refractive index": {"bar": "missed, with an error in a change of 11%, against a bar of 3.5% and 22% for predicting no change", "least_change_taken_as_resolved": "13%"}, "mean bond length": {"bar": "missed, with an error in a change of 2.7% among films, against a bar of 2% and 22% for predicting no change", "least_change_taken_as_resolved": "4%"}, "mean coordination number": {"bar": "missed, with an error in a change of 13% (15% among films), against a bar of 10% and 69% for predicting no change", "least_change_taken_as_resolved": "17%"}}, "failed": {"Tauc gap, between like materials": "an error in a change of 29%, against a bar of 9% and 24% for predicting no change"}}, "atoms_in_the_cell": {"Ge": 34, "Sb": 34, "Se": 32}, "density_g_per_cm3": 5.374, "youngs_modulus_gpa": 39.183, "mean_coordination": 3.12, "mean_bond_length_angstrom": 2.625, "formation_energy_ev_per_atom": -0.022, "refractive_index": 4.693, "tauc_gap_ev": 0.396, "bulk_modulus_gpa": 28.121, "shear_modulus_gpa": 15.453, "hse06_gap_between_levels_at_gamma_ev": 0.7, "failures": ["It gave no response to a field. Its gap in r²SCAN is under 0.25 eV, which is too narrow for a finite field."], "structure_from_the_learned_potential": {"cubic_cell_side_angstrom": 14.178, "positions_angstrom": {"Ge": [[10.892, 9.413, 1.666], [5.484, 8.5, 4.436], [4.929, 4.77, 3.373], [0.427, 13.968, 7.013], [7.325, 8.888, 13.767], [13.834, 6.56, 7.742], [9.177, 9.578, 10.302], [8.141, 10.852, 3.231], [7.198, 8.431, 11.312], [1.609, 7.477, 3.732], [12.737, 0.674, 8.399], [2.82, 3.59, 3.065], [8.948, 2.724, 4.887], [11.568, 0.896, 12.835], [9.826, 8.931, 13.684], [8.027, 3.344, 7.175], [4.372, 6.915, 9.278], [13.601, 3.819, 14.06], [6.68, 10.068, 7.7], [3.628, 6.405, 7.004], [3.145, 2.628, 0.809], [2.957, 1.84, 4.811], [5.191, 7.038, 2.414], [5.814, 10.88, 14.094], [2.071, 5.254, 11.924], [13.07, 10.611, 7.662], [0.485, 12.952, 10.836], [0.359, 9.183, 0.845], [5.209, 12.745, 10.796], [5.474, 9.068, 9.649], [10.252, 0.296, 8.645], [10.832, 12.25, 4.925], [7.812, 1.593, 10.984], [6.86, 3.504, 2.465]], "Sb": [[10.06, 3.943, 0.584], [11.282, 12.039, 2.104], [6.639, 0.939, 6.78], [2.982, 8.517, 1.419], [4.687, 0.469, 1.693], [0.83, 4.943, 4.179], [4.265, 4.605, 13.456], [3.284, 12.551, 0.332], [0.654, 13.808, 0.878], [4.268, 2.574, 7.046], [13.451, 8.607, 4.457], [5.594, 4.917, 5.954], [7.162, 3.461, 13.96], [2.966, 11.346, 7.553], [6.978, 0.602, 13.431], [12.634, 4.198, 2.386], [1.587, 4.757, 7.251], [3.508, 10.724, 10.37], [1.858, 3.397, 10.036], [12.316, 7.781, 10.929], [4.248, 0.442, 12.392], [13.143, 12.548, 13.132], [4.584, 3.071, 10.998], [11.061, 1.042, 5.045], [3.112, 8.611, 5.654], [10.062, 1.12, 1.018], [8.918, 11.419, 8.405], [2.876, 11.03, 2.928], [12.694, 7.53, 1.901], [12.523, 1.293, 2.573], [1.198, 1.902, 13.366], [10.708, 9.962, 6.622], [6.225, 4.995, 9.509], [12.282, 2.926, 6.964]], "Se": [[10.566, 10.478, 12.032], [10.791, 6.849, 12.896], [8.388, 12.345, 5.021], [7.782, 6.052, 11.2], [0.408, 8.813, 8.308], [2.541, 13.915, 8.111], [0.243, 10.953, 2.515], [9.318, 8.793, 3.359], [2.493, 7.303, 10.737], [10.128, 2.855, 8.546], [8.768, 12.017, 1.294], [7.215, 8.333, 6.087], [14.171, 11.898, 5.898], [12.928, 5.494, 9.682], [12.354, 6.591, 5.889], [4.115, 9.25, 13.263], [12.716, 11.873, 9.635], [11.71, 3.408, 12.517], [5.362, 11.749, 6.66], [7.183, 1.469, 3.765], [6.979, 11.696, 11.985], [10.488, 7.965, 9.076], [0.608, 1.453, 5.267], [5.789, 10.471, 3.06], [3.688, 13.913, 4.039], [0.237, 5.956, 13.325], [6.735, 14.132, 9.381], [0.138, 10.078, 12.892], [6.982, 6.85, 0.851], [13.737, 1.094, 10.504], [9.891, 0.102, 11.136], [8.888, 4.59, 3.28]]}}, "structure_relaxed_by_dft": {"cubic_cell_side_angstrom": 14.133, "positions_angstrom": {"Ge": [[10.728, 9.534, 1.75], [5.508, 8.47, 4.355], [5.081, 4.886, 3.361], [0.515, 13.957, 6.956], [7.331, 8.723, 13.638], [13.733, 6.552, 7.587], [9.036, 9.407, 10.124], [7.95, 10.962, 3.37], [7.149, 8.206, 11.225], [1.523, 7.611, 3.561], [12.896, 0.825, 8.381], [3.007, 3.602, 3.038], [8.816, 2.562, 4.961], [11.626, 0.982, 12.915], [9.77, 9.003, 13.674], [8.053, 3.349, 7.279], [4.312, 6.728, 9.212], [13.607, 3.705, 0.155], [6.621, 9.932, 7.758], [3.569, 6.317, 6.878], [3.316, 2.517, 0.848], [2.997, 1.816, 4.772], [5.313, 7.129, 2.25], [5.679, 10.627, 13.92], [1.908, 4.946, 12.412], [13.088, 10.56, 7.595], [0.676, 12.986, 10.848], [0.184, 8.895, 0.899], [5.223, 12.73, 10.697], [5.336, 8.951, 9.692], [10.47, 0.251, 8.639], [10.798, 12.167, 4.989], [8.032, 1.626, 10.92], [6.939, 3.514, 2.488]], "Sb": [[10.082, 4.137, 0.524], [11.122, 12.172, 2.135], [6.598, 0.975, 6.92], [2.863, 8.057, 1.025], [4.698, 0.242, 1.659], [0.937, 5.02, 3.952], [4.44, 4.531, 13.473], [3.188, 12.392, 0.132], [0.679, 13.713, 0.887], [4.225, 2.631, 7.049], [13.292, 8.621, 4.433], [5.662, 4.914, 5.969], [7.235, 3.509, 13.939], [2.949, 11.276, 7.499], [7.124, 0.646, 13.355], [12.504, 4.082, 2.637], [1.445, 4.714, 6.875], [3.406, 10.753, 10.329], [1.04, 4.179, 9.937], [12.373, 8.802, 11.177], [4.429, 0.659, 12.242], [13.06, 12.687, 12.996], [4.159, 3.176, 10.879], [10.95, 0.904, 5.201], [3.093, 8.534, 5.539], [10.06, 1.273, 1.038], [8.849, 11.35, 8.338], [2.784, 10.632, 2.431], [12.257, 7.462, 2.029], [12.406, 1.159, 2.718], [1.29, 1.862, 13.388], [10.652, 9.647, 6.805], [6.16, 4.748, 9.443], [12.22, 2.924, 6.846]], "Se": [[10.432, 10.551, 11.884], [11.059, 7.156, 12.794], [8.378, 12.48, 5.139], [7.814, 5.876, 11.046], [0.465, 8.738, 8.219], [2.648, 13.863, 8.016], [0.116, 10.837, 2.411], [9.123, 8.899, 3.417], [2.258, 6.678, 10.56], [10.174, 2.792, 8.6], [8.58, 12.162, 1.424], [7.149, 8.213, 6.12], [14.118, 11.91, 5.828], [12.855, 5.466, 9.557], [12.132, 6.602, 5.842], [4.09, 8.987, 12.918], [12.871, 11.8, 9.645], [11.812, 3.473, 12.534], [5.404, 11.761, 6.86], [7.183, 1.378, 3.566], [6.941, 11.592, 11.895], [10.434, 7.891, 8.874], [0.623, 1.464, 5.169], [5.614, 10.738, 3.494], [3.588, 13.814, 3.982], [0.203, 5.941, 13.749], [6.93, 14.07, 9.356], [0.036, 9.976, 12.837], [7.31, 6.748, 0.887], [14.082, 1.38, 10.365], [10.047, 0.094, 11.179], [9.011, 4.484, 3.406]]}}, "run_times": ["melt and quench on a learned NEP in LAMMPS, and an anneal on PET-MAD-S 1.6, 6 runs (100 atoms): 986 to 1,336 s each on 4 vCPUs (AMD EPYC).", "r²SCAN+rVV10 relaxation in VASP, 6 runs (100 atoms): 479 to 1,868 s each on 16 vCPUs (AMD EPYC).", "r²SCAN response to a field in VASP, with no result, 3 runs: 97 to 355 s each on 16 vCPUs (AMD EPYC, Intel Xeon).", "r²SCAN+rVV10 elastic constants in VASP, 6 runs (100 atoms): 823 to 1,026 s each on 16 vCPUs (AMD EPYC).", "HSE06 levels in VASP, 4 runs (100 atoms): 188 to 356 s each on 16 vCPUs (AMD EPYC, Intel Xeon).", "r²SCAN optical spectrum in VASP, 4 runs (100 atoms): 525 to 742 s each on 16 vCPUs (AMD EPYC).", "r²SCAN response to a field in VASP (100 atoms): 2,309 s on 16 vCPUs (AMD EPYC).", "r²SCAN+rVV10 force constants in VASP (100 atoms): 628 s on 16 vCPUs (AMD EPYC)."]}